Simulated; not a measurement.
{"series": "IrF6* + BH2* → IrF5* + BH2F*, on the clean faces of conductors", "what_changes": "the face", "about": "These values are gathered from the members' own records, and the series may have further members that aren't given here. A pair of members is compared in the methods that have both. The methods disagree on it if two put it in opposite orders, each by more than any stated margin, and it's otherwise too close to tell if one is within that margin. Signs are counted likewise. A percentage is null where the mean size is within the margin. Agreement between methods doesn't show that they're right.", "quantities": [{"quantity": "the barrier, as the rise from the reactants to the highest of them, the top and the products, in eV", "methods_and_checks": ["Plane-wave PAW DFT. rev-vdW-DF2 made the structures and vibrations, from starts that learned potentials proposed, and r²SCAN+rVV10, optB88-vdW and RPBE are single points on those structures. optB88-vdW is close kin to rev-vdW-DF2, so their agreement shows little, and RPBE has no dispersion, so it binds large fragments too weakly. A star marks what is adsorbed. Each fragment is alone in its cell on a clean face, where a film that grows is crowded and rough. Energies are electronic, with no zero-point energy unless they say so. Against 15 barriers of small molecules on Ru, Rh, Ir and NiAl, derived from measurements (three are those of functionals that match molecular beams, one of them RPBE), the mean absolute error was 0.41 eV (46% of the mean size) in rev-vdW-DF2, 0.50 (55%) in r²SCAN+rVV10, 0.35 (39%) in optB88-vdW and 0.16 (18%) in RPBE. On average rev-vdW-DF2 put the 7 from the gas 0.56 eV (77%) too low, the 5 splittings on the surface 0.29 eV (31%) too low and the 3 recombinations 0.28 eV (22%) too high. In rev-vdW-DF2, 29 differences between them of over 0.2 eV (0.87 on average) were 58% off, and 86% had the right sign. So rev-vdW-DF2 missed our pass mark (0.2 eV and 25%, with differences under 50% off and 85% right in sign). RPBE met it. Trends between faces are barely tested. No measured case had a halogen, a precursor or a large ligand, or was on Mo or a silicide. In all 26 whole reactions that were checked against tabulated enthalpies (of metal halides, carbonyls and RuO₄), all four methods put the way from the gaseous precursor to the film too far uphill, by a mean 1.6 to 1.9 eV a molecule (47% to 57% of the mean size). Their spread doesn't show this error, and how it's shared among the steps is unknown."], "members": [{"member": "Ir(111)", "note": "Further bonds part past its top. IrF6* is taken as it lands from the gas, with no full bond from its Ir to the slab. A form with one may be much lower, and may be the one in which it lands on another face.", "rev-vdW-DF2": 0.4, "r²SCAN+rVV10": 0.53, "optB88-vdW": 0.39, "RPBE": 0.29}, {"member": "Ir(211)", "note": "Further bonds part past its top. ", "rev-vdW-DF2": 0.46, "r²SCAN+rVV10": 0.51, "optB88-vdW": 0.4, "RPBE": 0.51}], "agreement": {"margin": 0.05, "all methods but RPBE": {"on_each_member's_sign": {"agree": 2, "disagree": 0}, "on_each_pair's_order": {"agree": 0, "disagree": 0, "too_close_to_tell": 1}}, "all methods": {"on_each_member's_sign": {"agree": 2, "disagree": 0}, "on_each_pair's_order": {"agree": 0, "disagree": 0, "too_close_to_tell": 1}}, "r²SCAN+rVV10 against rev-vdW-DF2": {"on_each_member's_sign": {"agree": 2, "disagree": 0}, "on_each_pair's_order": {"agree": 0, "disagree": 0, "too_close_to_tell": 1}, "mean_difference": 0.09, "mean_absolute_difference_as_percent_of_the_mean_size": 20.9, "mean_absolute_difference_in_changes_between_members_as_percent_of_their_mean_size": 133.3}, "optB88-vdW against rev-vdW-DF2": {"on_each_member's_sign": {"agree": 2, "disagree": 0}, "on_each_pair's_order": {"agree": 0, "disagree": 0, "too_close_to_tell": 1}, "mean_difference": -0.035, "mean_absolute_difference_as_percent_of_the_mean_size": 8.1, "mean_absolute_difference_in_changes_between_members_as_percent_of_their_mean_size": 83.3}, "RPBE against rev-vdW-DF2": {"on_each_member's_sign": {"agree": 2, "disagree": 0}, "on_each_pair's_order": {"agree": 1, "disagree": 0}, "mean_difference": -0.03, "mean_absolute_difference_as_percent_of_the_mean_size": 18.6, "mean_absolute_difference_in_changes_between_members_as_percent_of_their_mean_size": 266.7}}}]}